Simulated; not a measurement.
{"property": "capture of carriers at a defect's level", "host": "silicon", "formula": "Si", "space_group": "Fd-3m", "defect": "Se on a site of Si", "symbol": "Se_Si", "level": "(+1/0)", "series": ["Capture at the levels of Se_Si in silicon", "Capture at the (+1/0) level of Se_Si in silicon, alone and with a neighbouring defect", "Capture at the (+1/0) level of defects on a site of Si in silicon", "Capture at the (+1/0) level of Se on a group-IV site, in several hosts"], "method": "Every value is calculated by DFT, and not measured, in our plane-wave PAW DFT code. Each is under its method's name: the screened hybrid HSE06; DD-r²SCAN, which is r²SCAN with a share of 1/ε∞ = 0.089 of unscreened exact exchange; the middle-range hybrid HISS; or plain r²SCAN, whose gap is too narrow. The cell has 216 sites, on r²SCAN's lattice, with a shifted 2×2×2 k-mesh and smooth cutoffs centred on 300 eV (HSE06 and HISS) and 450 eV (DD-r²SCAN and r²SCAN). Each charge's start came from a search of many sites, shapes and spins in r²SCAN and HSE06, on an earlier build. HSE06 relaxed those starts. To find two states that a downhill path joins, one charge's structure is then given the other charge and relaxed. Each method relaxed both states at those spins, and followed each along the line through the minima, with closed shells kept unpolarised. Lower electronic states were searched for at both minima's structures, and not at the other points. The points take a looser SCF tolerance than the default, which moved a test's energy by under 0.2 meV. Where the carrier leaves its orbital on the defect, the difference of the two curves is extended as a straight line. Levels have Kumagai and Oba's correction (Phys. Rev. B 89, 195205), and count from that method's own band edges. Cross-sections follow Alkauskas, Yan and Van de Walle (Phys. Rev. B 90, 075202), on each method's anharmonic curves. All take HSE06's electron–phonon coupling with the bands within 26 meV of the edge, uncorrected for the cell's charge, and a point charge's Sommerfeld factor at HSE06's harmonic mean mass. That analysis is by our own code. There is no spin–orbit coupling, dispersion term, vibrational entropy or narrowing of the gap by vibrations.", "lab_check": {"result": "This kind missed most of the marks that were set before it was compared with measurements. Only its levels passed. The figures are HSE06's, mostly for Si, Ge and GaN, and no gate oxide or silicon nitride was checked.", "levels": "Passed in HSE06 and DD-r²SCAN, and missed in the other two. 55 of 57 were found, and missed by 0.13 eV on average (10% of the gap), and by up to 0.67. DD-r²SCAN's missed by 0.13, HISS's by 0.18 and r²SCAN's by 0.28. Differences within a host missed by 0.14 eV, which is 90% of their mean size, though those over 0.2 eV had the right sign in 93% of pairs. The only three in oxides (Ga₂O₃ and ZnO) were all about 0.4 eV too shallow (34 to 71% of their depth). HSE06's gaps of GaN and AlN are 8% too narrow, and the other hybrids' 5 to 16% too wide. Oxides' gaps may be further off.", "relaxation_energies": "Missed. 20 were too large by 0.17 eV on average (53% of the measured mean), as an offset and not a factor, and the other hybrids' were larger still. In GaN about 0.07 eV of that comes from how the measured ones are defined. Changes within a host were good to 28%, and those over 0.1 eV had the right sign in 96% of pairs. Ten phonon energies were 37% too low, largely as they leave out the ions beyond the cell.", "light": "Missed. All 16 energies were too low, by 0.45 eV on average (17%; DD-r²SCAN's missed by 12% and HISS's by 11%) and by up to 1.3 in ZnO, though changes over 0.2 eV within a host all had the right sign. Ten widths in GaN were within 11% on average, but their order was unreliable.", "cross_sections": "Missed badly. 30 of 44 got a value. The 16 that release under three times their relaxation energy were off by a median factor of 10, and by up to 10⁵. The other 14 were off by a median factor of about 6,000, and by up to 10¹⁰ or more, nearly all too low, as were all 7 at attractive centres.", "barriers": "Missed. The cross-sections' own had a value for only 11, which missed by 0.02 eV on average, or as much as their size. Of the 16 classical barriers on the curves, 8 were under 0.1 eV, and the rest were 0.12 to 2.3 eV. So a high barrier or a small cross-section here doesn't show that the real capture is slow."}, "known_error": "A random sample, of 69 levels of 25 defects, was repeated in HSE06 in a cell about twice as large, at one k-point. In gaps over 2 eV the levels moved by 0.3% of the gap on average, the relaxation energies by 1.5% of their mean and the barriers by 5% of theirs. In narrower gaps those were 1.3%, 7% and 27%, the last mostly in a few cases. Cross-sections typically moved under twofold, but at worst by over 10⁵ (in Ge). By the later, fuller set of those repeats, about one in nine distances between the minima, and one in seven Huang–Rhys factors, moved by 10% or more. Searching 26 crossings in all coordinates changed their barriers by about 20% of their mean, and lowered 5 by over 0.1 eV. In a small cell, VASP's HSE06 repeated 172 sums of the two relaxation energies to 0.3% of their mean in the wider gaps, and to 0.5% in the narrower. In one more it ended in another electronic state, and was 55% higher. A barrier that rests on an extended curve is rough. Searching 61 defects again, with three times the random moves, found a lower state at 7 of their 183 stable charges (4%).", "definitions": "Q is the mass-weighted distance along the straight line from the higher charge's minimum (x = 0) to the lower's (x = 1). A charge's relaxation energy is its energy at the other's structure above its own minimum. Its phonon energy is from the cell's curvature along Q about that minimum, and its Huang–Rhys factor counts the phonons in its relaxation. A barrier on the curves is the least classical energy at which the two states meet, with the carrier at its band's edge. Tunnelling or a crossing off the line can make a real activation energy far lower, and a repulsive centre's field adds to it. Marcus's is (released − λ)²/4λ, for the mean relaxation energy λ, where the two are within twofold. A capture is inverted if it releases more than the final charge's relaxation energy. Light's energies are vertical ones, between the level and that band's edge. They're given where they lie in the gap and both charges keep the carrier on the defect, and don't show that it glows. A width is at half height, for a Gaussian. It takes one vibration along the line for all those in the cell, and so is narrower than they would give wherever soft and stiff ones both take part. A cross-section is for direct capture by many phonons alone, into one final structure, and is the coefficient over √(3kT/m), with the density-of-states mass. It leaves out capture through excited or hydrogen-like states, other vibrations, Auger capture and light, so a real one can be far larger. The carrier is taken to be in its band, though many oxides trap holes by themselves. A host's atom between the sites, with an empty site beside it, has sometimes just swung aside by about 1 Å, with its bonds whole. A small v is a vacancy.", "band_gap_eV": {"HSE06": 1.14, "DD-r²SCAN": 1.15, "HISS": 1.42, "r²SCAN": 0.77}, "level_above_valence_band_eV": {"HSE06": 0.9, "DD-r²SCAN": 0.86, "HISS": 1.19, "r²SCAN": 0.58}, "distance_between_the_minima_u½Å": {"HSE06": 0.34, "DD-r²SCAN": 0.34, "HISS": 0.33, "r²SCAN": 0.32}, "longest_move_of_an_atom_Å": {"HSE06": 0.02, "DD-r²SCAN": 0.02, "HISS": 0.02, "r²SCAN": 0.02}, "states": [{"charge": 1, "net_spin_μB": 1, "structure_in_HSE06": "One Se lies on a 4-fold site of Si, with 4 Si at 2.53 Å.", "relaxation_energy_eV": {"HSE06": 0.02, "DD-r²SCAN": 0.02, "HISS": 0.02, "r²SCAN": 0.02}, "phonon_energy_meV": {"HSE06": 37, "DD-r²SCAN": 37, "HISS": 38, "r²SCAN": 37}, "Huang_Rhys_factor": {"HSE06": 0.53, "DD-r²SCAN": 0.52, "HISS": 0.51, "r²SCAN": 0.44}}, {"charge": 0, "net_spin_μB": 0, "structure_in_HSE06": "One Se lies on a 4-fold site of Si, with 4 Si at 2.55 Å.", "relaxation_energy_eV": {"HSE06": 0.02, "DD-r²SCAN": 0.02, "HISS": 0.02, "r²SCAN": 0.02}, "phonon_energy_meV": {"HSE06": 37, "DD-r²SCAN": 37, "HISS": 38, "r²SCAN": 36}, "Huang_Rhys_factor": {"HSE06": 0.52, "DD-r²SCAN": 0.52, "HISS": 0.5, "r²SCAN": 0.44}}], "electron_capture": {"reaction": "Se_Si(+1) + e⁻ → Se_Si(0)", "centre": "attractive", "energy_released_eV": {"HSE06": 0.24, "DD-r²SCAN": 0.29, "HISS": 0.23, "r²SCAN": 0.2}, "barrier_rests_on_an_extended_curve_in": "HSE06, DD-r²SCAN, HISS and r²SCAN", "barrier_on_the_curves_eV": {"HSE06": 0.91, "DD-r²SCAN": 1.41, "HISS": 0.87, "r²SCAN": 0.79}, "Marcus's_barrier_eV": {"HSE06": 0.62, "DD-r²SCAN": 0.95, "HISS": 0.59, "r²SCAN": 0.52}, "emitted_light_eV": {"HSE06": 0.22, "DD-r²SCAN": 0.27, "HISS": 0.21, "r²SCAN": 0.18}, "its_width_at_0_K_eV": {"HSE06": 0.06, "DD-r²SCAN": 0.06, "HISS": 0.06, "r²SCAN": 0.06}, "absorbed_light_that_frees_the_carrier_eV": {"HSE06": 0.26, "DD-r²SCAN": 0.31, "HISS": 0.25, "r²SCAN": 0.21}, "doubts_on_the_cross_section": "In HSE06 the capture releases over three times its relaxation energy, where one vibration gives far too little, and other routes usually take over. An attractive centre often captures much faster through its hydrogen-like states.", "direct_multiphonon_cross_section_at_300_K_cm²": {"HSE06": 8.6e-17, "DD-r²SCAN": 3.7e-18, "HISS": 1.3e-16, "r²SCAN": 3.4e-16}, "its_range_among_the_hybrids_in_decades": 1.5, "in_HSE06": {"coupling_eV_per_u½Å": 0.042, "coupling_taken_at": "Se_Si(0)", "Sommerfeld_factor_at_300_K": 7.4, "coefficient_at_300_K_cm³_per_s": 1.8e-09, "cross_section_cm²": {"150 K": 6.3e-17, "450 K": 1.5e-16}, "its_activation_energy_near_300_K_eV": 0.03}}, "hole_capture": {"reaction": "Se_Si(0) + h⁺ → Se_Si(+1)", "centre": "neutral", "energy_released_eV": {"HSE06": 0.9, "DD-r²SCAN": 0.86, "HISS": 1.19, "r²SCAN": 0.58}, "barrier_on_the_curves_eV": {"HSE06": "over 2.5", "DD-r²SCAN": "over 2.5", "HISS": "over 2.5", "r²SCAN": "over 2.5"}, "Marcus's_barrier_eV": {"HSE06": "over 2.5", "DD-r²SCAN": "over 2.5", "HISS": "over 2.5", "r²SCAN": "over 2.5"}, "emitted_light_eV": {"HSE06": 0.88, "DD-r²SCAN": 0.84, "HISS": 1.17, "r²SCAN": 0.56}, "its_width_at_0_K_eV": {"HSE06": 0.06, "DD-r²SCAN": 0.06, "HISS": 0.06, "r²SCAN": 0.06}, "absorbed_light_that_frees_the_carrier_eV": {"HSE06": 0.92, "DD-r²SCAN": 0.88, "HISS": 1.21, "r²SCAN": 0.59}, "doubts_on_the_cross_section": "In HSE06 the capture releases over three times its relaxation energy, where one vibration gives far too little, and other routes usually take over. The coupling along the line is very weak, as it is where symmetry forbids it, so other vibrations, or a band just past the edge, may carry the capture.", "direct_multiphonon_cross_section_at_300_K_cm²": {"HSE06": "under 1e-24", "DD-r²SCAN": "under 1e-24", "HISS": "under 1e-24", "r²SCAN": "under 1e-24"}, "in_HSE06": {"coupling_eV_per_u½Å": 0.0001, "coupling_taken_at": "Se_Si(+1)", "Sommerfeld_factor_at_300_K": 1.0}}, "agreement_between_methods": {"the_level_lies": {"in the gap's upper half": "HSE06, DD-r²SCAN, HISS and r²SCAN"}, "the_lower_barrier_on_the_curves_is": {"the electron's": "HSE06, DD-r²SCAN, HISS and r²SCAN"}, "the_electron's_capture_is": {"inverted": "HSE06, DD-r²SCAN, HISS and r²SCAN"}, "the_hole's_capture_is": {"inverted": "HSE06, DD-r²SCAN, HISS and r²SCAN"}, "range_of_λ_among_the_hybrids_as_percent_of_its_mean": 0}, "atoms_in_HSE06": {"orbital_that_takes_the_carrier": "By Löwdin's projections at x = 0.5 and one k-point, which can make like atoms differ, it has 12% on Si3 (mostly p), 12% on Si4 (mostly p), 12% on Si2 (mostly p), 9% on Si1 (mostly p) and 8% on Se1 (mostly s), and 11% on the half of the atoms that is furthest from the defect.", "bonds_and_near_distances_that_change_most_Å_from_+1_to_0": ["Si2–Se1 2.529 → 2.546", "Si1–Se1 2.528 → 2.545", "Si3–Se1 2.529 → 2.546", "Si4–Se1 2.529 → 2.546", "Si5–Si1 2.342 → 2.330", "Si6–Si1 2.342 → 2.330"], "columns": "atom | place at x = 0, in Å from the defect's middle | move to x = 1, in Å | moments at x = 0 and 1, in μB", "nearest_atoms": ["Se1 | 0.00 0.00 0.00 | 0.00 0.00 0.00 | 0.05 0.00", "Si1 | -1.46 1.46 -1.46 | -0.01 0.01 -0.01 | 0.10 0.00", "Si2 | -1.46 -1.46 1.46 | -0.01 -0.01 0.01 | 0.10 0.00", "Si3 | 1.46 1.46 1.46 | 0.01 0.01 0.01 | 0.10 0.00", "Si4 | 1.46 -1.46 -1.46 | 0.01 -0.01 -0.01 | 0.10 0.00", "Si5 | 0.02 2.74 -2.74 | -0.01 0.00 0.00 | 0.01 0.00", "Si6 | -2.74 -0.02 -2.74 | 0.00 0.01 0.00 | 0.01 0.00"]}, "curves_in_HSE06": {"columns": "x | Q in u½Å | the cell's energy in eV above its own minimum, of Se_Si(+1) | of Se_Si(0). Brackets mark a point that the curve leaves out, as one charge's electrons are changing their state there or before it, and a dash one that wasn't obtained.", "points": ["-11.69 | -4.03 | 2.587 | (2.882)", "-8.53 | -2.94 | 1.395 | (1.660)", "-5.56 | -1.92 | 0.598 | 0.802", "-2.68 | -0.92 | 0.139 | 0.256", "0.00 | 0.00 | 0.000 | 0.019", "0.50 | 0.17 | 0.005 | 0.005", "1.00 | 0.34 | 0.019 | 0.000", "3.71 | 1.28 | 0.269 | 0.141", "6.57 | 2.27 | 0.847 | 0.602", "9.48 | 3.27 | 1.767 | 1.402", "12.53 | 4.32 | 3.093 | 2.601"]}, "host_crystal": {"primitive_cell_Å": ["0.0000 2.7221 -2.7221", "-2.7221 -2.7221 0.0000", "0.0000 2.7221 2.7221"], "supercell_matrix": [[-3, -6, -3], [-3, 0, 3], [-3, 0, -3]], "nearest_image_Å": 16.3, "means_over_directions_in_HSE06": {"optical_permittivity": 11.22, "static_permittivity": 11.2}, "masses_of_one_band_and_valley_in_HSE06": {"electron": {"density_of_states": 0.32, "harmonic_mean": 0.26}, "hole": {"density_of_states": 0.57, "harmonic_mean": 0.22}}}, "run_times": ["HSE06 relaxation and search for lower electronic states in our DFT code, 3 runs (216 atoms): 26 to 31 s each on one H200.", "HSE06 in our DFT code: both charges' relaxations, the points of both curves, and the searches for lower electronic states (216 atoms): 221 s on one H200.", "HSE06 relaxation of the perfect supercell, and band edges in the primitive cell, in our DFT code (216 atoms): 23 s on one H200.", "HSE06 electron–phonon couplings with the band edges in our DFT code (216 atoms): 230 s on one H200.", "DD-r²SCAN in our DFT code: both charges' relaxations, the points of both curves, and the searches for lower electronic states (216 atoms): 548 s on one H200.", "DD-r²SCAN relaxation of the perfect supercell, and band edges in the primitive cell, in our DFT code (216 atoms): 22 s on one H200.", "HISS in our DFT code: both charges' relaxations, the points of both curves, and the searches for lower electronic states (216 atoms): 298 s on one H200.", "HISS relaxation of the perfect supercell, and band edges in the primitive cell, in our DFT code (216 atoms): 29 s on one H100.", "r²SCAN in our DFT code: both charges' relaxations, the points of both curves, and the searches for lower electronic states (216 atoms): 2,255 s on 32 vCPUs (AMD EPYC).", "r²SCAN relaxation of the perfect supercell, and band edges in the primitive cell, in our DFT code (216 atoms): 46 s on 32 vCPUs (AMD EPYC)."]}